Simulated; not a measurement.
{"formula": "CuMg5O6", "space_group": "C2/m", "property": "effective masses", "method": {"name": "r²SCAN without spin–orbit coupling or phonons, as the bare bands' conductivity masses, averaged over each edge's carriers at 300 K", "program": "The DFT code and BoltzTraP2 26.3.1", "known_error": "We have no test on magnets or on bands as narrow as its electrons' and holes', whose masses depend strongly on the functional, and whose real carriers often hop as small polarons."}, "notes": ["A carrier's mass is the harmonic mean over directions.", "The distance to the next band is the least at one k-point, among the states within 0.1 eV of the edge.", "The moments are held in their order, which a real crystal may have lost at 300 K. Another order, even of nearly the same energy, can halve or double a heavy mass.", "Values are capped at 50 mₑ. A heavier mass is only rough, and the interpolation's noise can make it far too light.", "The remaining notes are on the crystal's structure and ground state.", "r²SCAN can choose the wrong magnetic order, or give one to a crystal that really has none."], "caution": "Some of these results are doubtful; see the notes after them.", "values": {"electron_mass_mₑ": 13, "electron_masses_by_direction_mₑ": {"along b": 5.5, "at 31° from the normal to the bc plane": 23, "at 31° from c": "over 50"}, "electron_density_of_states_mass_mₑ": 16, "effective_density_of_conduction_states_at_300_K_per_cm3": 1.6e+21, "distance_to_the_next_conduction_band_of_its_spin_eV": 2.76, "hole_mass_mₑ": 24, "hole_masses_by_direction_mₑ": {"at 4° from a": 12, "along b": 30, "at 4° from the normal to the ab plane": "over 50"}, "hole_density_of_states_mass_mₑ": 24, "effective_density_of_valence_states_at_300_K_per_cm3": 3e+21, "distance_to_the_next_valence_band_of_its_spin_eV": 0.51}, "structure": {"cell": {"a": 5.244, "b": 8.795, "c": 5.247, "beta": 112.06}, "sites": [["Cu", "2a", 0, 0, 0], ["Mg", "2d", 0, 0.5, 0.5], ["Mg", "4g", 0, 0.3356, 0], ["Mg", "4h", 0, 0.1631, 0.5], ["O", "4i", 0.266, 0, 0.7349], ["O", "8j", 0.2433, 0.1667, 0.2465]], "relaxed_in": "r²SCAN", "starting_structure": "a calculated one from the Alexandria database"}, "ground_state": {"method": "r²SCAN", "program": "dft", "energy_above_hull_meV_per_atom": 42, "magnetic_order": "antiferromagnetic"}, "notes_on_the_results": {"notes": ["Electrons: 5.53 mₑ along b, 23.4 at 31° from the normal to the bc plane and 240 at 31° from c, with a harmonic mean of 13.2. Their density-of-states mass, with all bands and valleys, is 16.1 mₑ. At the edge's own wavevector, the next band of its spin lies 4.62 eV higher. Among the states within 0.1 eV of the edge, that vertical distance falls to about 2.76 eV.", "Holes: 11.6 mₑ at 4° from a, 30.3 along b and 120 at 4° from the normal to the ab plane, with a harmonic mean of 23.6. Their density-of-states mass, with all bands and valleys, is 24.5 mₑ. At the edge's own wavevector, the next band of its spin lies 0.52 eV lower. Among the states within 0.1 eV of the edge, that vertical distance falls to about 0.51 eV.", "The gap of these bands, 1.03 eV, is well under HSE06's, 3.63, but HSE06 can overstate the gaps of such compounds, so either may be the nearer.", "The magnetic cell is twice as large as the crystal's primitive cell. That folds the bands, so the next band can be the same one, brought from another wavevector.", "The remaining notes are on the crystal's structure and ground state.", "Without a U, the gap in r²SCAN of a compound with moments on an open d shell can be several times too narrow."]}, "run_times": {"this_property": ["r²SCAN single point with band energies, 5 runs (24 atoms, 196 k-points, spin-polarised): from 12 s (bands at 78 k-points) to 48 s (bands at 320 k-points) on 16 vCPUs (AMD EPYC), summing to 2.2 min.", "BoltzTraP2, band interpolation and Boltzmann transport (24 atoms, 4 bands, 335 irreducible k-points): 4 s on 4 vCPUs (AMD EPYC).", "Together these used 36 vCPU-minutes."]}}